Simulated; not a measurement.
{"formula": "AgZnGaTe3", "space_group": "Cm", "property": "point defect", "of": {"defect": "N on Te's site", "site": ["Te", "2a", 0.8269, 0, 0.0819]}, "method": {"name": "r²SCAN+rVV10 supercell at one k-point, searched from several starting structures in PBEsol, corrected for its size, and set against HSE06's band edges", "program": "VASP 6.6.1, with our DFT code for the band edges and the permittivity, and pydefect 0.10.1 for the correction", "known_error": "Twenty-four acceptors' levels were 0.26 eV from measured ones on average, and mostly too deep; formation energies were 0.5 eV off for Schottky and Frenkel pairs, nearly all in halides, and a like calculation of neutral oxygen vacancies was 0.8 eV off."}, "notes": ["N₂ is taken as no richer than at 1000 K and 1 bar, and all else is at 0 K.", "Only the nearest neighbours are listed, so longer bonds may be left out.", "The remaining notes are on the crystal's structure and ground state.", "r²SCAN+rVV10 puts Cu's and Ag's filled d levels too high, so such a compound's gap is typically 0.6 to 1.1 eV too narrow, and can close.", "With spin–orbit coupling a gap in r²SCAN+rVV10 is usually too narrow, so it needn't be nearer the real one than the gap without."], "caution": "Some of these results are doubtful; see the notes after them.", "structure": {"cell": {"a": 14.475, "b": 4.325, "c": 6.264, "beta": 115.54}, "sites": [["Ag", "2a", 0, 0, 0], ["Zn", "2a", 0.3327, 0, 0.3272], ["Ga", "2a", 0.6645, 0, 0.6748], ["Te", "2a", 0.1719, 0, 0.4286], ["Te", "2a", 0.4971, 0, 0.7254], ["Te", "2a", 0.8269, 0, 0.0819]], "relaxed_in": "r²SCAN+rVV10", "starting_structure": "a calculated one, made by putting other elements into a structure from the Materials Project or the Crystallography Open Database and relaxing it with the learned potential PET-OMat"}, "values": {"host_band_gap_eV": 0.98, "stable_charges": [0, -1], "transition_levels": [{"charges": "0/-1", "above_valence_band_eV": 0.03, "below_conduction_band_eV": 0.94, "kind": "shallow acceptor"}], "formation_energy_with_fermi_level_at_valence_band_top_eV": {"0": 2.7, "-1": 2.74}, "formation_energy_with_fermi_level_in_mid_gap_eV": 2.25, "growth_for_these_energies": {"favours_the_defect": "most", "chemical_potentials_from_elements_at_0_K_eV": {"N": -1.03, "Te": -0.35}, "in_equilibrium_with": ["the phases into which the crystal would decompose, in its place", "elemental Ag", "N₂ gas at 1000 K and 1 bar", "solid ZnTe from the Materials Project", "solid AgGaTe₂ from the Materials Project", "solid ZnGa₂Te₄ from the Materials Project"]}}, "ground_state": {"method": "r²SCAN+rVV10", "program": "our DFT code", "energy_above_hull_meV_per_atom": 17, "magnetic_order": "none"}, "notes_on_the_results": {"notes": ["Charges from +1 to −1 were calculated, in a supercell of 48 atoms whose images lie 10.7 Å apart. There, at one mean-value k-point, away from Γ, VASP relaxed twelve defect structures with PBEsol, and then, with r²SCAN+rVV10, the best at each charge that the defect held. A relaxation stops, often at its first step in the second functional, once it is predicted to gain under 4 meV more in the first or 8 meV in the second, and that gain is counted. One that runs out of steps may have up to 50 meV left. The size correction (after Kumagai and Oba) uses a static permittivity of 10.5 to 11.2 by axis, from our DFT code's perturbation theory with r²SCAN. That functional gives this crystal a direct gap of only 0.53 eV, so the permittivity is a rough one, from a coarse k-mesh that avoids the points of high symmetry. Of three sites it is on the one that is lowest at a charge of −1, by 0.04 and 0.30 eV in PBEsol. Its other charges were started only there, and on another site its levels may differ.", "Aligned by the mean electrostatic potential, HSE06's valence-band top lies 0.27 eV below r²SCAN+rVV10's, and its conduction-band bottom 0.21 eV above r²SCAN+rVV10's, whose gap is 0.49 eV with the supercell's settings. These values leave out spin–orbit coupling, which narrows the ground state's gap by 0.11 eV. Unless it is said below, a deep level stays put while those edges move, so its depth changes by that edge's shift.", "The level (0/−1) is shallow: no deeper state of its hole was found by a search that began in PBEsol, and a hydrogen-like model with a calculated band mass of 0.29 free-electron masses binds it by roughly 0.033 eV.", "At a charge of −1, it has 1 Ga at 1.92 Å, 2 Zn at 1.96 Å and 1 Ag at 2.27 Å, where Te had 1 Ga at 2.62 Å, 2 Zn at 2.63 Å and 1 Ag at 2.77 Å.", "These energies put the crystal 17 meV per atom above its competing phases of other formulas, which is within the functional's error, so it is taken as level with them, which narrows the chemical potentials' range or fixes them.", "With the Fermi level at the valence-band top, the formation energy is 5.26 eV at a charge of +1. By these runs that charge is never stable, and in a larger cell the defect may not keep it."]}, "run_times": {"this_property": ["Our DFT code, r²SCAN single point, 2 runs (6 atoms): 7 s (48 k-points) and 25 s (192 k-points) on 4 vCPUs (Intel Xeon).", "Our DFT code, r²SCAN single point with band energies, 3 runs (6 atoms, 135 k-points): from 12 s (bands at 4 k-points) to 43 s (bands at 204 k-points) on 4 vCPUs (Intel Xeon 6975P-C), summing to 71 s.", "Our DFT code, HSE06 single point with band energies (6 atoms, 100 k-points, bands at 3 k-points): 87 s on 16 vCPUs (AMD EPYC).", "Our DFT code, HSE06 single point (6 atoms, 100 k-points): 37 s on 16 vCPUs (AMD EPYC 9R45).", "Our DFT code, r²SCAN DFPT permittivity and Born charges with their ground state (6 atoms, 48 k-points): 2.8 min on 4 vCPUs (AMD EPYC 9R45).", "Our DFT code, r²SCAN DFPT Γ-point phonons with their ground state (6 atoms, 48 k-points): 9.1 min on 4 vCPUs (AMD EPYC 9R45).", "pydefect, finite-size charge corrections, 11 runs: 2 to 4 s each on 4 vCPUs (AMD EPYC), summing to 27 s.", "Its runs, timed or not, include those on the perfect crystal, and any on an element, but not those behind its hull of competing phases."]}}